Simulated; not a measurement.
{"formula": "TmCoIn5", "space_group": "P4/mmm", "property": "shifts of the vibrations at Γ with pressure", "method": {"name": "harmonic modes at Γ, from force constants by perturbation theory in r²SCAN, in cells with 2% less and more volume, with the shape and atoms relaxed", "program": "Our DFT code, with our own scripts for the modes and their slopes", "known_error": "In our only test on a metal, Sb, the slope was nearly twice the measured one, while in 14 insulators without moments, half of 62 measured slopes, all under 10 cm⁻¹ per GPa, were met within 0.4."}, "notes": ["A Grüneisen parameter is −d ln ν/d ln V, and a slope is that times the frequency over the bulk modulus, both at zero pressure and 0 K.", "In our tests, two codes' Grüneisen parameters differed by up to 0.15 for lines above 170 cm⁻¹, and mostly by up to 0.4 for those from 90 to 150, and none under 90 was compared. For a line near 90 cm⁻¹ that pressure softens fast, they were −5.9 and −4.4.", "In our tests on 20 non-magnetic metals in r²SCAN, 1.5 times the k-points along each axis changed the highest line's Grüneisen parameter by 3% or less in 18, and by 10 and 14% in the other two.", "The k-points can move a metal's low modes far: in our tests a denser mesh raised one by half in one metal, and made a large imaginary one real in another.", "Our tests of these vibrations against measurement had no crystal with a partly filled 4f shell in the core.", "The remaining notes are on the crystal's structure and ground state.", "Tm is calculated as trivalent, with its 4f electrons held in the core, so their moment and levels are left out. Its PAW file is pslibrary's, regenerated with an added f projector that was set by agreement with VASP.", "r²SCAN puts the magnetic metals Cr, Fe and Co too low in energy beside many of their compounds, so one that has been made can seem unstable, most of all where that element is among its competing phases."], "caution": "Some of these results are doubtful; see the notes after them.", "structure": {"cell": {"a": 4.525, "c": 7.393}, "sites": [["Tm", "1a", 0, 0, 0], ["Co", "1b", 0, 0, 0.5], ["In", "1c", 0.5, 0.5, 0], ["In", "4i", 0, 0.5, 0.3058]], "relaxed_in": "r²SCAN", "starting_structure": "a calculated one from the Materials Project"}, "values": {"highest_mode_slope_cm-1_per_GPa": 5.5, "highest_mode_gruneisen_parameter": 2.18, "least_gruneisen_parameter_of_modes_from_50_cm-1": 1.3, "modes": [{"frequency_cm-1": 72, "symmetry": "Eg", "allowed_in": "Raman", "gruneisen_parameter": 1.6, "slope_cm-1_per_GPa": 1.4, "kinetic_energy_and_motion": "In 100%"}, {"frequency_cm-1": 83, "symmetry": "B2u", "allowed_in": "neither Raman nor infrared", "gruneisen_parameter": 2.2, "slope_cm-1_per_GPa": 2.3, "kinetic_energy_and_motion": "In 100%"}, {"frequency_cm-1": 84, "symmetry": "Eu", "allowed_in": "infrared", "gruneisen_parameter": 2.3, "slope_cm-1_per_GPa": 2.5, "kinetic_energy_and_motion": "In 61%, Tm 32%"}, {"frequency_cm-1": 94, "symmetry": "A2u", "allowed_in": "infrared", "gruneisen_parameter": 2.1, "slope_cm-1_per_GPa": 2.6, "kinetic_energy_and_motion": "In 51%, Tm 49%"}, {"frequency_cm-1": 106, "symmetry": "Eu", "allowed_in": "infrared", "gruneisen_parameter": 1.5, "slope_cm-1_per_GPa": 2.0, "kinetic_energy_and_motion": "In 78%, Tm 16%"}, {"frequency_cm-1": 121, "symmetry": "A2u", "allowed_in": "infrared", "gruneisen_parameter": 2.3, "slope_cm-1_per_GPa": 3.5, "kinetic_energy_and_motion": "In 59%, Tm 29%"}, {"frequency_cm-1": 135, "symmetry": "Eg", "allowed_in": "Raman", "gruneisen_parameter": 1.9, "slope_cm-1_per_GPa": 3.3, "kinetic_energy_and_motion": "In 100%"}, {"frequency_cm-1": 145, "symmetry": "Eu", "allowed_in": "infrared", "gruneisen_parameter": 1.8, "slope_cm-1_per_GPa": 3.3, "kinetic_energy_and_motion": "In 59%, Tm 29%"}, {"frequency_cm-1": 155, "symmetry": "B1g", "allowed_in": "Raman", "gruneisen_parameter": 1.3, "slope_cm-1_per_GPa": 2.5, "kinetic_energy_and_motion": "In 100%"}, {"frequency_cm-1": 169, "symmetry": "A1g", "allowed_in": "Raman", "gruneisen_parameter": 1.3, "slope_cm-1_per_GPa": 2.8, "kinetic_energy_and_motion": "In 100%"}, {"frequency_cm-1": 173, "symmetry": "A2u", "allowed_in": "infrared", "gruneisen_parameter": 2.32, "slope_cm-1_per_GPa": 5.1, "kinetic_energy_and_motion": "Co 80%, In 19%"}, {"frequency_cm-1": 199, "symmetry": "Eu", "allowed_in": "infrared", "gruneisen_parameter": 2.18, "slope_cm-1_per_GPa": 5.5, "kinetic_energy_and_motion": "Co 68%, In 30%"}], "bulk_modulus_GPa": 79, "percent_change_of_axes_for_1_percent_of_volume": {"a": 0.34, "c": 0.32}}, "ground_state": {"method": "r²SCAN", "program": "our DFT code", "energy_above_hull_meV_per_atom": 1, "magnetic_order_without_4f_moments": "none"}, "notes_on_the_results": {"notes": ["If it's really a metal, free electrons largely hide the infrared lines.", "A separate calculation of its harmonic spectrum, by frozen waves, found no imaginary mode at its own wavevectors."]}, "run_times": {"this_property": ["Our DFT code, r²SCAN relaxation in a fixed cell, 5 runs (7 atoms, 576 k-points): from 5 s to 17 s (both of those: 1 step) on 16 vCPUs, summing to 38 s.", "Our DFT code, r²SCAN DFPT Γ-point phonons with their ground state, 3 runs (7 atoms, 576 k-points): 5.8 to 12 min each on 16 vCPUs (Intel Xeon), summing to 27 min.", "Together these used 7.4 vCPU-hours."]}}